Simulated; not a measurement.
{"formula": "CuIn0.375B0.625S2", "space_group": "I-42d", "property": "random alloy", "of": {"alloy": "CuIn1-xBxS2", "x": 0.625}, "method": {"name": "r²SCAN on a special quasirandom cell of 128 atoms, at 0 K and without the entropy of mixing; the gap is HSE06's without spin–orbit coupling, self-consistent on one k-point, plus what a dense mesh adds in the end members, and with degenerate band edges averaged", "program": "The DFT code, and icet 4.0 for the arrangement", "known_error": "In our tests on 14 alloys of tetrahedral semiconductors, the gap (with spin–orbit coupling, where that was calculated) was on average 0.2 eV narrower than the measured one (mostly at low temperature); and outside the nitrides the bowing was on average 0.1 eV off, and usually too small."}, "notes": ["The distances are means over each shared site's 4 nearest atoms."], "caution": "Some of these results are doubtful; see the notes after them.", "structure": {"cell": {"a": 5.168, "c": 9.906}, "sites": [["Cu", "4a", 0, 0, 0], [{"In": 0.375, "B": 0.625}, "4b", 0, 0, 0.5], ["S", "8d", 0.2724, 0.25, 0.125]], "relaxed_in": "r²SCAN", "starting_structure": "one between the relaxed CuInS2 and CuBS2, both begun in the structure of CuInS2, which is a measured one from the Crystallography Open Database"}, "values": {"band_gap_eV": 2.48, "band_gap_with_spin_orbit_eV": 2.47, "gap_type": "direct", "valence_top_at": "Γ", "conduction_bottom_at": "Γ", "end_members_gaps_in_this_structure_eV": {"CuInS2": 1.2, "CuBS2": 2.76}, "mixing_energy_meV_per_atom": 65.0, "interaction_parameter_eV_per_shared_site": 1.109, "formation_energy_eV_per_atom": -0.454, "density_g_per_cm3": 4.46, "volume_Å3_per_atom": 16.54, "volume_above_vegards_law_percent": 0.1, "mean_nearest_neighbour_distances_Å": {"In–S": 2.44, "B–S": 1.98}}, "ground_state": {"method": "r²SCAN", "program": "dft", "energy_above_hull_meV_per_atom": 65}, "notes_on_the_results": {"notes": ["The gap lies 0.3 eV above the line between the end members', and may be too wide by about as much, since so small a cell lacks the larger clusters that would narrow it. The bowing is in the same doubt.", "The structure is the supercell's average, in CuInS2's symmetry, and the atoms lie up to 0.57 Å from its sites. A learned potential took the relaxation's first steps, and DFT finished it.", "The formation energy is relative to fcc Cu, α-rhombohedral B, tetragonal In and orthorhombic S₈."]}, "run_times": {"this_property": ["r²SCAN single point, 5 runs (8 atoms): from 5 s (75 k-points, light settings) to 11 s (256 k-points) on 4 vCPUs (AMD EPYC), summing to 42 s.", "r²SCAN relaxation (8 atoms, 147 k-points, 5 steps): 15 s on 4 vCPUs (AMD EPYC).", "r²SCAN single point with band energies, 2 runs (8 atoms, 147 k-points): 6 s (bands at 3 k-points) and 14 s (bands at 90 k-points) on 4 vCPUs (AMD EPYC).", "The learned potential PET-MAD, first guess at the structure, which DFT may not use (8 atoms): 11 s on 4 vCPUs (Intel Xeon).", "r²SCAN single point, 5 runs (8 atoms): from 10 s (75 k-points, spin-polarised) to 15 s (128 k-points) on 4 vCPUs (Intel Xeon), summing to 57 s.", "r²SCAN relaxation, 3 runs (8 atoms, 75 k-points): from 7 s (2 steps) to 12 s (6 steps) on 4 vCPUs (Intel Xeon), summing to 29 s.", "r²SCAN relaxation (128 atoms, 2×2×2 k-mesh, 4 steps): 2.2 min on 16 vCPUs (Intel Xeon).", "r²SCAN single point with band energies, 4 runs (8 atoms): from 6 s (75 k-points, bands at 3 k-points) to 11 s (75 k-points, bands at 61 k-points) on 4 vCPUs (Intel Xeon), summing to 31 s.", "r²SCAN single point with band energies (128 atoms, 1 k-point, bands at 1 k-point): 28 s on 16 vCPUs (Intel Xeon).", "The learned potential PET-MAD, relaxations of the shaken end members, with the choice of their supercell (128 atoms): 1.9 min on 4 vCPUs (AMD EPYC).", "HSE06 single point with band energies, 4 runs (8 atoms, bands at 2 k-points): from 13 s (16 k-points) to 44 s (5×5×5 k-mesh) on 16 vCPUs (Intel Xeon), summing to 95 s.", "icet and the learned potential PET-MAD, search for a special quasirandom structure, and its relaxation to start DFT from (128 atoms): 3.1 min on 4 vCPUs (AMD EPYC).", "r²SCAN+SOC single point with band energies, 2 runs (8 atoms, 16 k-points, bands at 2 k-points): 11 to 17 s each on 4 vCPUs (Intel Xeon).", "HSE06 single point with unfolded bands (128 atoms, 1 k-point, bands at 1 k-point): 32 min on 32 vCPUs (Intel Xeon).", "Together these used 19 vCPU-hours.", "Its runs, timed or not, include those on its pure end members."]}}